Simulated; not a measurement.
{"series": "added N (1/2 for each (1×1) cell), on bare fcc (100) faces of the class: metal", "what_changes": "the material, and with it the slab's cell and thickness", "about": "These values are gathered from the members' own records, and the series may have further members that aren't given here. A pair of members is compared in the methods that have both. The methods disagree on it if two put it in opposite orders, each by more than any stated margin, and it's otherwise too close to tell if one is within that margin. Signs are counted likewise. A percentage is null where the mean size is within the margin. Agreement between methods doesn't show that they're right.", "quantities": [{"quantity": "the mean energy of 1/2 N₂(g) → N(surface), in eV", "methods_and_checks": [{"for": ["bare Ag(100), at 6.0 per nm²", "bare Al(100), at 6.3 per nm²", "bare Au(100), at 5.9 per nm²", "bare Cu(100), at 7.9 per nm²", "bare Ir(100), at 6.8 per nm²", "bare Rh(100), at 7.0 per nm²"], "about": "r²SCAN+rVV10, on the lowest structures that a search on learned potentials and DFT's relaxations found. A mean or a change counts from the starting surface. RPBE and rev-vdW-DF2 are single points on the r²SCAN+rVV10 structures and lattice, and of those only rev-vdW-DF2 has dispersion. The cell keeps the untreated lattice, so a modified layer can be strained. Energies have no zero-point, thermal or spin–orbit terms, and none is a barrier. Against measurements, r²SCAN+rVV10 overbound atoms on metals by a mean 12% of their bonds (28% for halogens), where RPBE erred by 5%, and its shifts of levels were off by 38%. Both missed our marks."}, {"for": ["bare Ni(100), at 8.3 per nm²"], "about": "r²SCAN+rVV10, on the lowest structures that a search on learned potentials and DFT's relaxations found. A mean or a change counts from the starting surface. The cell keeps the untreated lattice, so a modified layer can be strained. Energies have no zero-point, thermal or spin–orbit terms, and none is a barrier. Against measurements, r²SCAN+rVV10 overbound atoms on metals by a mean 12% of their bonds (28% for halogens), where RPBE erred by 5%, and its shifts of levels were off by 38%. Both missed our marks."}], "members": [{"member": "bare Ag(100), at 6.0 per nm²", "note": "The added atoms lie on the surface, and break none of its back bonds.", "r²SCAN+rVV10": 1.83, "RPBE": 2.48, "rev-vdW-DF2": 1.95}, {"member": "bare Al(100), at 6.3 per nm²", "note": "Back bonds broken in the cell: 35. Added atoms that lie beneath a neighbour: 2. Atoms other than H, N, O, S and halogens that lie over 1.2 Å from the starting places that they best match: 11 Al (up to 2.0 Å). With so many moved, another matching of the atoms could give far fewer broken and new bonds. New bonds among the surface's own atoms: 8 Al–Al.", "r²SCAN+rVV10": -1.97, "RPBE": -1.33, "rev-vdW-DF2": -1.89}, {"member": "bare Au(100), at 5.9 per nm²", "note": "Back bonds broken in the cell: 8. Added atoms that lie beneath a neighbour: 0. A structure with no broken back bond, and no added atom beneath a neighbour, is within 0.01 eV for each added atom, which is too near to rank.", "r²SCAN+rVV10": 2.24, "RPBE": 2.68, "rev-vdW-DF2": 2.25}, {"member": "bare Cu(100), at 7.9 per nm²", "note": "The added atoms lie on the surface, and break none of its back bonds.", "r²SCAN+rVV10": 0.05, "RPBE": 0.91, "rev-vdW-DF2": 0.36}, {"member": "bare Ir(100), at 6.8 per nm²", "note": "The added atoms lie on the surface, and break none of its back bonds.", "r²SCAN+rVV10": -0.27, "RPBE": 0.19, "rev-vdW-DF2": -0.19}, {"member": "bare Ni(100), at 8.3 per nm²", "note": "The added atoms lie on the surface, and break none of its back bonds. Its own record lists a doubt.", "r²SCAN+rVV10": -1.03, "RPBE": -0.35, "rev-vdW-DF2": -0.9}, {"member": "bare Rh(100), at 7.0 per nm²", "note": "The added atoms lie on the surface, and break none of its back bonds. Its own record lists a doubt.", "r²SCAN+rVV10": -0.66, "RPBE": -0.08, "rev-vdW-DF2": -0.54}], "agreement": {"margin": 0.03, "RPBE against r²SCAN+rVV10": {"on_each_member's_sign": {"agree": 6, "disagree": 1}, "on_each_pair's_order": {"agree": 21, "disagree": 0}, "mean_difference": 0.616, "mean_absolute_difference_as_percent_of_the_mean_size": 53.5, "mean_absolute_difference_in_changes_between_members_as_percent_of_their_mean_size": 9.3}, "rev-vdW-DF2 against r²SCAN+rVV10": {"on_each_member's_sign": {"agree": 7, "disagree": 0}, "on_each_pair's_order": {"agree": 21, "disagree": 0}, "mean_difference": 0.121, "mean_absolute_difference_as_percent_of_the_mean_size": 10.6, "mean_absolute_difference_in_changes_between_members_as_percent_of_their_mean_size": 5.5}}}, {"quantity": "the change of the work function, in eV", "methods_and_checks": [{"for": ["bare Ag(100), at 6.0 per nm²", "bare Cu(100), at 7.9 per nm²", "bare Ir(100), at 6.8 per nm²", "bare Rh(100), at 7.0 per nm²"], "about": "r²SCAN+rVV10, on the lowest structures that a search on learned potentials and DFT's relaxations found. A mean or a change counts from the starting surface. RPBE and rev-vdW-DF2 are single points on the r²SCAN+rVV10 structures and lattice, and of those only rev-vdW-DF2 has dispersion. The cell keeps the untreated lattice, so a modified layer can be strained. Energies have no zero-point, thermal or spin–orbit terms, and none is a barrier. Against measurements, r²SCAN+rVV10 overbound atoms on metals by a mean 12% of their bonds (28% for halogens), where RPBE erred by 5%, and its shifts of levels were off by 38%. Both missed our marks."}, {"for": ["bare Al(100), at 6.3 per nm²", "bare Au(100), at 5.9 per nm²"], "about": "r²SCAN+rVV10, on the lowest structures that a search on learned potentials and DFT's relaxations found. A mean or a change counts from the starting surface. RPBE and rev-vdW-DF2 are single points on the r²SCAN+rVV10 structures and lattice, and of those only rev-vdW-DF2 has dispersion. The cell keeps the untreated lattice, so a modified layer can be strained. Energies have no zero-point, thermal or spin–orbit terms, and none is a barrier. Against measurements, r²SCAN+rVV10 overbound atoms on metals by a mean 12% of their bonds (28% for halogens), where RPBE erred by 5%, and its shifts of levels were off by 38%. Both missed our marks. A rebuilt layer's shift of levels depends on the structure that its search ended in, which all the methods share. In 76 such layers a second search moved it by a mean 22% (0.24 eV) in r²SCAN+rVV10, and by up to 2 eV, with a change of sign. It moved 78 plain overlayers' shifts by a mean 4%, and seven of those by 0.05 to 0.5 eV."}, {"for": ["bare Ni(100), at 8.3 per nm²"], "about": "r²SCAN+rVV10, on the lowest structures that a search on learned potentials and DFT's relaxations found. A mean or a change counts from the starting surface. The cell keeps the untreated lattice, so a modified layer can be strained. Energies have no zero-point, thermal or spin–orbit terms, and none is a barrier. Against measurements, r²SCAN+rVV10 overbound atoms on metals by a mean 12% of their bonds (28% for halogens), where RPBE erred by 5%, and its shifts of levels were off by 38%. Both missed our marks."}], "members": [{"member": "bare Ag(100), at 6.0 per nm²", "r²SCAN+rVV10": 0.43, "RPBE": 0.35, "rev-vdW-DF2": 0.35}, {"member": "bare Al(100), at 6.3 per nm²", "r²SCAN+rVV10": -0.56, "RPBE": -0.54, "rev-vdW-DF2": -0.45}, {"member": "bare Au(100), at 5.9 per nm²", "r²SCAN+rVV10": 0.2, "RPBE": 0.13, "rev-vdW-DF2": 0.12}, {"member": "bare Cu(100), at 7.9 per nm²", "r²SCAN+rVV10": 0.15, "RPBE": 0.09, "rev-vdW-DF2": 0.14}, {"member": "bare Ir(100), at 6.8 per nm²", "r²SCAN+rVV10": -0.05, "RPBE": -0.02, "rev-vdW-DF2": -0.02}, {"member": "bare Ni(100), at 8.3 per nm²", "note": "Its own record lists a doubt.", "r²SCAN+rVV10": 0.27, "RPBE": 0.24, "rev-vdW-DF2": 0.27}, {"member": "bare Rh(100), at 7.0 per nm²", "note": "Its own record lists a doubt.", "r²SCAN+rVV10": 0.26, "RPBE": 0.23, "rev-vdW-DF2": 0.21}], "agreement": {"margin": 0.03, "RPBE against r²SCAN+rVV10": {"on_each_member's_sign": {"agree": 6, "disagree": 0, "too_close_to_tell": 1}, "on_each_pair's_order": {"agree": 20, "disagree": 0, "too_close_to_tell": 1}, "mean_difference": -0.0314, "mean_absolute_difference_as_percent_of_the_mean_size": 16.7, "mean_absolute_difference_in_changes_between_members_as_percent_of_their_mean_size": 14.5}, "rev-vdW-DF2 against r²SCAN+rVV10": {"on_each_member's_sign": {"agree": 6, "disagree": 0, "too_close_to_tell": 1}, "on_each_pair's_order": {"agree": 19, "disagree": 0, "too_close_to_tell": 2}, "mean_difference": -0.0114, "mean_absolute_difference_as_percent_of_the_mean_size": 18.8, "mean_absolute_difference_in_changes_between_members_as_percent_of_their_mean_size": 22.6}}}]}